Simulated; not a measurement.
{"formula": "BaEu2PdO5", "space_group": "P4/mbm", "property": "orbital make-up of the electronic states", "method": {"name": "r²SCAN, with Löwdin's projections of the states", "program": "our DFT code", "known_error": "In our tests on 61 crystals, our DFT code and VASP agreed within 0.05 eV on a centre and 1 point on a share nine times in ten, but another choice of orbitals often changes a share by 10 to 60% of itself, and typically moves a centre by 0.1 eV, or by 0.3 for an early metal's d and 0.7 for a metal's p."}, "notes": ["Our DFT code projects the states on free atoms' orbitals, made orthogonal by Löwdin's method, and our own script averages over energy, so counts and shares are approximate.", "A shell's centre is the mean energy of the middle 80% of its filled states, over all its element's atoms, and its marks are the means around their 10% and 90% points. Its count includes its share of the bonds, so a formally empty shell has one too.", "What a shell has below the lowest energy that is counted, as in the 2s bands of N, O and F, is left out, so its count can be short.", "Energies are from the valence-band top, and states are counted down to −12 eV, or −17 for Ba 5p. A shell may have gaps between its marks, so its centre is a mean and needn't be a level. Weight in a distant band can pull a mark far out, and the centre too.", "The shares of the highest filled and the lowest empty state are means over any states that are degenerate with them. Those within 0.3 eV can differ, since a flatter band nearby can outweigh that state.", "The rest of the states lies in shells that aren't named, such as most elements' outer s, or in no orbital, as between the atoms. Most metals' empty p shells aren't projected on, so their neighbours' counts and shares take in part of that weight.", "The empty d shell of Ba is projected on for the shares, and not for the counts.", "The d shells of Ba and Eu are wide enough to take in part of the neighbours' states, so their weight in the filled states can be too high.", "These states are calculated without spin–orbit coupling, which would split Ba 5p and Eu 4f.", "The remaining notes are on the crystal's structure and ground state.", "r²SCAN puts Eu's filled 4f levels too high, which narrows the gap of a compound of divalent Eu or closes it, and its volume can be 5% too small. It also binds trivalent Eu too weakly, by about 0.6 eV for each Eu atom beyond its usual error, in our test against measurement.", "Beside the open 4f shell of trivalent Ce, Eu or Yb, the gap in r²SCAN usually opens at the 4f levels, and was 4 to 8 times too narrow in our tests on five oxides.", "r²SCAN can choose the wrong magnetic order, or give one to a crystal that really has none."], "caution": "The crystal's structure or ground state is in some doubt; see the notes after the results.", "values": {"filled_shells": {"Ba 5p": {"electrons_per_atom": 5.9, "centre_eV": -11.62, "lower_mark_eV": -11.7, "upper_mark_eV": -10.6}, "Eu 5d": {"electrons_per_atom": 1.2, "centre_eV": -3.05, "lower_mark_eV": -5.4, "upper_mark_eV": -1.1}, "Eu 4f": {"electrons_per_atom": 6.3, "centre_eV": -1.07, "lower_mark_eV": -2.0, "upper_mark_eV": -0.4}, "Pd 4d": {"electrons_per_atom": 8.5, "centre_eV": -2.58, "lower_mark_eV": -5.2, "upper_mark_eV": -0.4}, "O 2p": {"electrons_per_atom": 4.9, "centre_eV": -2.62, "lower_mark_eV": -4.8, "upper_mark_eV": -0.7}}, "shares_within_0.3_eV_of_the_valence_band_top_percent": {"O 2p": 37, "Eu 4f": 33, "Pd 4d": 25, "Eu 5d": 2, "Ba 5d": 1, "the rest": 2}, "shares_within_0.3_eV_of_the_conduction_band_bottom_percent": {"Eu 4f": 79, "O 2p": 15, "Pd 4d": 3, "Eu 5d": 1, "the rest": 2}, "shares_of_the_highest_filled_state_percent": {"O 2p": 38, "Eu 4f": 36, "Pd 4d": 22, "Ba 5d": 2, "Eu 5d": 1, "the rest": 1}, "shares_of_the_lowest_empty_state_percent": {"Eu 4f": 94, "O 2p": 5, "the rest": 1}, "other_spins_edge_below_the_valence_band_top_eV": 0.27, "other_spins_edge_above_the_conduction_band_bottom_eV": 2.58, "top_and_bottom_have_opposite_spins": false}, "structure": {"cell": {"a": 6.651, "c": 5.909}, "sites": [["Ba", "2a", 0, 0, 0], ["Eu", "4h", 0.1752, 0.6752, 0.5], ["Pd", "2d", 0, 0.5, 0], ["O", "2b", 0, 0, 0.5], ["O", "8k", 0.358, 0.858, 0.25]], "relaxed_in": "r²SCAN", "starting_structure": "a measured one from the Crystallography Open Database"}, "ground_state": {"method": "r²SCAN", "program": "our DFT code", "energy_above_hull_meV_per_atom": 0, "magnetic_order": "ferromagnetic", "kind_of_order_is_decided_in_this_method": false}, "notes_on_the_results": {"notes": ["The highest energy at which Ba 5p holds most of the states is −11.34 eV, and the next band begins 5.85 eV above that.", "The remaining notes are on the crystal's structure and ground state.", "Its Eu has a moment of about 6 μB, which marks it as trivalent, or nearly so. The real trivalent ion has no moment in its ground state, since its orbital moment, which is left out here, cancels its spin. r²SCAN also puts its one empty majority-spin 4f level at or just above the Fermi level, which closes any real gap or makes it far too narrow.", "The magnetic order is undecided, since an order that lay near or below parallel spins in rougher runs has no final run on this structure.", "A distortion to a lower symmetry shifts atoms by up to 0.03 Å, which is averaged out in the structure that is given."]}, "run_times": {"this_property": ["Our DFT code, r²SCAN single point with density of states, 2 runs (36 atoms, 108 k-points, 405-point k-mesh for the density of states, spin-polarised): 7.7 to 10 min each on 16 vCPUs (AMD EPYC).", "Of these, the runs added for the analysis of the shells (methods run: r²SCAN) used 2.0 vCPU-hours.", "Of these, the runs added for the analysis of the band edges (methods run: r²SCAN) used 2.7 vCPU-hours.", "A calculation may also rest on runs that weren't added for it."]}}